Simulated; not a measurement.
{"material": "amorphous SiO₂/largely crystalline HfO₂ with an oxide layer of 75% Ti and 25% Ga", "family": "dipole layers between amorphous silica and largely crystalline hafnia", "design": {"dopant": "Ga", "codopant": "Ti", "share": 75}, "added_cations_1e14_per_cm2": {"Ga": 1.81, "Ti": 5.44}, "method": "Learned potentials made this structure. NEP89 quenched the two films, and PET-MAD relaxed them, and then, with every mass set to 25 u, melted the middle of the stack at 5000 K, held it at 3200 K for 4.5 ps, cooled it to 1400 K in 9 ps and then to 100 K, and relaxed it. r²SCAN at 500 eV (PAW, Γ point, dipole correction) then relaxed it for up to 12 steps, towards 0.12 eV/Å. Atoms tagged 0 stayed where the potentials put them, and those tagged 2 moved as one body. The undoped stacks' and crystalline oxides' values were calculated beforehand in the DFT code, with the same PAW files. A threshold shift is the vacuum step of a blank, which is the same stack with a layer of HfO₂, less this stack's.", "check_against_measurements": "This method missed its check: for six elements, differences between mean shifts were 0.32 V off, where 0.25 was allowed and predicting no change gives 0.44. That supports a large change's direction, and not its size. The other quantities are unchecked. No measured shift was compared for Ga. Measured with Ti alone, in other stacks: about +0.25 V for 1 nm of its oxide (Maeng et al., Applied Physics Letters 96, 082905, 2010).", "limits": "There is no silicon channel, gate metal or fixed charge, and the layer was put at the interface by hand. The potentials have no explicit long-range electrostatics. PET-MAD's energies favour large dipoles more than r²SCAN's do, so it probably exaggerates differences between layers. The slab's free faces can set its gap. The melt's height is fixed by an assumed volume for each oxide, which the added thickness mostly repeats.", "note": "This is one small glass. Its step scatters from glass to glass by 0.6 to 1.2 V, depending on the layer, so only the mean of many is a prediction. A state's shares are as the DFT code divides it among the atoms, and another division would give other shares.", "zero_of_the_shifts": "The blank only adds HfO₂ to HfO₂, which should shift nothing, yet its vacuum step lies 0.26 ± 0.05 V from that of the stack with no layer, for an unknown cause. So the zero of these shifts is unsure by about that much, and those from the blank were mostly more negative than the measured ones.", "threshold_shift_of_all_cells_V": {"mean": 0.003, "standard_error": 0.065, "cells": 126, "mean_from_the_stack_with_no_layer": 0.259}, "r2SCAN": {"vacuum_step_hafnia_less_silica_eV": -2.427, "slab_gap_eV": 2.848, "highest_filled_state_shares": {"O": 0.95, "Si": 0.01, "Hf": 0.02, "Ti": 0.03, "Ga": 0.0}, "lowest_empty_state_shares": {"O": 0.2, "Si": 0.0, "Hf": 0.05, "Ti": 0.74, "Ga": 0.0}, "threshold_shift_V": 0.424, "largest_force_left_eV_per_angstrom": 0.083, "dopants": {"Ga": {"effective_coordination_number": 3.48, "oxygen_bond_angstrom": 1.816, "share_of_its_oxygens_on_Si": 0.86, "share_of_its_oxygens_on_Hf": 0.43}, "Ti": {"effective_coordination_number": 4.6, "oxygen_bond_angstrom": 1.898, "share_of_its_oxygens_on_Si": 0.3, "share_of_its_oxygens_on_Hf": 0.78}}, "Si_O_Si_bridges": 37, "oxygens_on_one_Si": 22, "O_O_bonds": 0}, "structure_from_the_learned_potentials": {"cell_angstrom": [10.5, 10.5, 30.0], "elements": "O O Si O Si Si Si O O O O Si O O O O O O O Si O Si O Si O Si Si O O Si O Si O O O O O Si O O Si O Si Si O O Si O O O O Si Si O O O Si O Si O O O O O O O O Si O Si Si O Hf O O Hf O Hf O O Hf O Hf O O O O O Hf Hf O O Hf O O O O Hf O O Hf O O O O O O O Hf Hf O O O O Hf O Hf O Hf Hf O O Hf Hf Hf O O Hf O O Hf O Hf O O O O Hf O Hf O O O O O O O O Ti O Ti Ga Ga Ti O O Ti O O O O O O O Ti Ti O", "tags": "01110001101101101001010101101101101111000100010111111011000110001001110122111111122221211221121121211211112212212122222112221121222221112211212111111111111111111111111", "positions_angstrom": [[1.367, 3.552, 9.438], [10.423, 5.257, 10.579], [6.834, 4.97, 9.986], [3.985, 5.182, 12.251], [2.68, 0.043, 7.643], [1.785, 3.06, 7.942], [7.221, 2.867, 6.327], [3.141, 0.248, 12.407], [9.054, 10.064, 11.396], [1.906, 1.447, 7.875], [6.342, 9.672, 11.696], [2.617, 9.202, 12.326], [5.672, 4.278, 9.03], [2.327, 5.099, 14.179], [5.466, 7.283, 13.287], [3.459, 10.0, 8.989], [0.745, 2.513, 14.192], [0.466, 3.497, 7.017], [2.461, 7.602, 8.969], [8.556, 0.283, 19.865], [6.526, 1.433, 5.926], [1.245, 1.429, 15.27], [8.234, 2.994, 7.679], [7.538, 10.332, 10.876], [9.153, 5.465, 6.949], [5.436, 5.867, 12.527], [8.338, 2.634, 11.489], [6.089, 9.77, 7.16], [7.474, 1.434, 10.871], [3.653, 1.175, 13.611], [8.081, 5.749, 9.267], [10.286, 9.068, 11.18], [9.914, 2.7, 11.024], [5.876, 3.805, 6.54], [1.064, 1.855, 16.877], [9.57, 7.604, 11.388], [6.128, 5.977, 11.061], [0.58, 3.791, 10.774], [10.291, 7.312, 8.262], [7.688, 7.738, 7.737], [4.943, 3.433, 7.85], [7.208, 7.551, 16.293], [8.811, 6.591, 8.07], [9.366, 3.856, 6.797], [3.839, 0.305, 6.495], [3.513, 8.511, 11.134], [5.399, 0.698, 6.892], [1.657, 3.822, 11.974], [7.967, 4.088, 15.385], [6.184, 4.788, 13.543], [4.005, 7.573, 16.845], [10.271, 6.227, 11.851], [6.391, 4.237, 15.021], [5.242, 8.067, 8.95], [7.558, 3.911, 10.934], [4.696, 1.436, 17.426], [3.756, 8.474, 9.521], [8.5, 3.417, 5.407], [6.584, 8.789, 8.327], [3.672, 2.762, 13.259], [1.249, 6.687, 12.322], [1.533, 9.385, 7.346], [3.312, 3.668, 7.64], [7.314, 9.8, 9.376], [5.068, 0.461, 14.09], [0.505, 9.265, 9.739], [5.182, 1.82, 8.082], [7.467, 9.12, 15.993], [8.392, 2.614, 13.106], [2.901, 4.186, 12.946], [1.046, 8.33, 8.525], [1.002, 9.364, 12.188], [8.474, 9.623, 23.058], [4.976, 0.559, 24.586], [0.22, 0.18, 15.303], [10.03, 7.406, 16.887], [1.344, 6.098, 17.406], [6.814, 2.683, 20.318], [8.701, 1.684, 20.735], [6.082, 8.559, 18.704], [10.443, 2.814, 20.515], [10.221, 5.491, 22.777], [1.469, 4.372, 23.062], [3.224, 0.235, 22.774], [3.222, 5.482, 22.768], [9.496, 7.787, 18.84], [10.224, 0.24, 22.766], [4.981, 9.452, 20.899], [1.349, 4.023, 17.314], [6.724, 6.958, 24.159], [1.472, 0.557, 24.587], [4.906, 4.026, 20.911], [9.664, 3.717, 14.132], [1.469, 2.999, 24.537], [10.166, 3.687, 18.714], [10.3, 4.054, 16.086], [4.968, 3.001, 24.54], [4.555, 3.559, 17.27], [3.221, 2.957, 22.58], [4.498, 5.333, 18.378], [5.203, 10.405, 18.791], [8.471, 5.811, 24.593], [8.396, 7.011, 21.02], [1.732, 4.119, 20.943], [1.394, 1.503, 20.482], [1.452, 9.023, 20.932], [10.222, 8.214, 22.58], [6.722, 8.212, 22.576], [6.543, 7.76, 20.518], [10.223, 6.961, 24.165], [4.973, 5.809, 24.582], [4.702, 6.89, 20.776], [10.224, 2.964, 22.579], [7.076, 0.714, 19.311], [3.224, 6.956, 24.155], [3.223, 8.208, 22.572], [10.224, 1.707, 24.16], [6.724, 0.24, 22.769], [6.724, 1.705, 24.164], [3.127, 2.39, 20.582], [8.444, 4.14, 20.888], [8.474, 0.557, 24.586], [1.473, 9.622, 23.058], [3.223, 1.706, 24.165], [8.808, 5.688, 19.538], [4.915, 1.585, 20.103], [8.472, 8.253, 24.532], [3.56, 5.364, 20.107], [4.972, 8.25, 24.53], [8.475, 2.999, 24.534], [4.972, 4.368, 23.062], [6.724, 5.487, 22.77], [8.473, 4.374, 23.064], [8.813, 1.86, 16.78], [2.985, 3.757, 16.262], [8.454, 9.502, 20.845], [1.475, 8.251, 24.531], [4.974, 9.622, 23.058], [0.163, 6.246, 20.365], [5.774, 6.811, 17.482], [1.475, 5.81, 24.588], [2.534, 7.053, 19.554], [6.718, 2.96, 22.583], [2.771, 1.004, 14.966], [7.385, 9.431, 14.431], [8.918, 5.629, 17.481], [9.619, 5.339, 13.038], [2.831, 8.354, 13.704], [9.977, 0.514, 16.967], [3.393, 9.376, 18.871], [10.207, 7.906, 20.565], [5.527, 0.983, 15.78], [6.101, 8.963, 13.281], [2.46, 7.702, 17.756], [6.379, 10.153, 16.714], [5.705, 2.824, 15.512], [8.693, 3.714, 17.185], [0.298, 7.133, 15.03], [7.255, 3.482, 18.517], [6.853, 6.222, 19.173], [1.084, 8.695, 17.247], [8.971, 9.322, 16.597], [2.971, 3.456, 18.858], [9.79, 0.268, 18.855], [3.231, 8.505, 20.529], [1.756, 6.864, 14.028], [5.71, 5.113, 16.221]]}, "structure_after_r2SCAN": {"cell_angstrom": [10.5, 10.5, 30.0], "elements": "O O Si O Si Si Si O O O O Si O O O O O O O Si O Si O Si O Si Si O O Si O Si O O O O O Si O O Si O Si Si O O Si O O O O Si Si O O O Si O Si O O O O O O O O Si O Si Si O Hf O O Hf O Hf O O Hf O Hf O O O O O Hf Hf O O Hf O O O O Hf O O Hf O O O O O O O Hf Hf O O O O Hf O Hf O Hf Hf O O Hf Hf Hf O O Hf O O Hf O Hf O O O O Hf O Hf O O O O O O O O Ti O Ti Ga Ga Ti O O Ti O O O O O O O Ti Ti O", "tags": "01110001101101101001010101101101101111000100010111111011000110001001110122111111122221211221121121211211112212212122222112221121222221112211212111111111111111111111111", "positions_angstrom": [[1.367, 3.552, 9.438], [10.482, 5.225, 10.696], [6.866, 4.931, 9.993], [4.09, 5.128, 12.31], [2.68, 0.043, 7.643], [1.785, 3.06, 7.942], [7.221, 2.867, 6.327], [3.249, 0.204, 12.516], [9.102, 10.022, 11.406], [1.906, 1.447, 7.875], [6.433, 9.626, 11.765], [2.697, 9.175, 12.366], [5.672, 4.278, 9.03], [2.441, 5.032, 14.243], [5.572, 7.233, 13.343], [3.459, 10.0, 8.989], [0.791, 2.465, 14.316], [0.466, 3.497, 7.017], [2.461, 7.602, 8.969], [8.758, 0.249, 20.046], [6.526, 1.433, 5.926], [1.35, 1.399, 15.385], [8.234, 2.994, 7.679], [7.587, 10.299, 10.889], [9.153, 5.465, 6.949], [5.539, 5.806, 12.6], [8.405, 2.616, 11.531], [6.089, 9.77, 7.16], [7.534, 1.4, 10.952], [3.769, 1.14, 13.708], [8.081, 5.749, 9.267], [10.353, 9.052, 11.205], [9.989, 2.664, 11.089], [5.876, 3.805, 6.54], [1.193, 1.84, 16.992], [9.67, 7.583, 11.472], [6.215, 5.909, 11.13], [0.652, 3.758, 10.824], [10.291, 7.312, 8.262], [7.688, 7.738, 7.737], [4.943, 3.433, 7.85], [7.332, 7.516, 16.454], [8.811, 6.591, 8.07], [9.366, 3.856, 6.797], [3.839, 0.305, 6.495], [3.553, 8.501, 11.14], [5.399, 0.698, 6.892], [1.761, 3.766, 12.006], [8.084, 4.069, 15.512], [6.26, 4.757, 13.681], [4.187, 7.565, 17.081], [10.347, 6.205, 11.958], [6.496, 4.226, 15.162], [5.242, 8.067, 8.95], [7.629, 3.862, 10.903], [4.85, 1.413, 17.578], [3.756, 8.474, 9.521], [8.5, 3.417, 5.407], [6.584, 8.789, 8.327], [3.767, 2.721, 13.329], [1.329, 6.648, 12.436], [1.533, 9.385, 7.346], [3.312, 3.668, 7.64], [7.314, 9.8, 9.376], [5.19, 0.467, 14.209], [0.505, 9.265, 9.739], [5.182, 1.82, 8.082], [7.585, 9.076, 16.12], [8.464, 2.658, 13.157], [3.0, 4.132, 12.992], [1.046, 8.33, 8.525], [1.088, 9.356, 12.194], [8.691, 9.565, 23.269], [5.193, 0.501, 24.797], [0.358, 0.126, 15.462], [10.195, 7.398, 17.043], [1.507, 6.067, 17.601], [7.022, 2.647, 20.506], [8.939, 1.654, 20.894], [6.275, 8.543, 18.892], [10.649, 2.841, 20.712], [10.439, 5.433, 22.988], [1.687, 4.314, 23.273], [3.441, 0.177, 22.985], [3.44, 5.425, 22.979], [9.712, 7.716, 19.029], [10.441, 0.182, 22.977], [5.203, 9.411, 21.118], [1.484, 3.994, 17.465], [6.941, 6.901, 24.37], [1.689, 0.499, 24.798], [5.098, 3.983, 21.116], [9.736, 3.703, 14.235], [1.687, 2.942, 24.748], [10.352, 3.684, 18.894], [10.431, 4.032, 16.23], [5.186, 2.943, 24.752], [4.702, 3.539, 17.442], [3.439, 2.899, 22.791], [4.721, 5.286, 18.585], [5.391, 10.392, 18.933], [8.688, 5.753, 24.804], [8.611, 6.979, 21.212], [1.951, 4.089, 21.153], [1.574, 1.506, 20.664], [1.671, 8.956, 21.149], [10.44, 8.156, 22.791], [6.94, 8.154, 22.787], [6.754, 7.752, 20.715], [10.441, 6.903, 24.376], [5.19, 5.752, 24.793], [4.901, 6.873, 20.955], [10.441, 2.906, 22.79], [7.263, 0.676, 19.526], [3.441, 6.898, 24.366], [3.44, 8.151, 22.782], [10.442, 1.65, 24.371], [6.942, 0.182, 22.98], [6.941, 1.648, 24.375], [3.322, 2.368, 20.766], [8.663, 4.109, 21.095], [8.692, 0.5, 24.797], [1.69, 9.565, 23.269], [3.441, 1.648, 24.376], [8.991, 5.655, 19.708], [5.098, 1.56, 20.254], [8.69, 8.195, 24.743], [3.762, 5.33, 20.297], [5.19, 8.193, 24.741], [8.692, 2.941, 24.745], [5.19, 4.31, 23.272], [6.941, 5.429, 22.981], [8.691, 4.317, 23.275], [8.958, 1.846, 16.931], [3.141, 3.78, 16.437], [8.661, 9.481, 21.046], [1.693, 8.193, 24.742], [5.192, 9.564, 23.269], [0.369, 6.171, 20.571], [5.947, 6.79, 17.694], [1.692, 5.752, 24.799], [2.73, 7.013, 19.75], [6.935, 2.903, 22.794], [2.878, 0.997, 15.067], [7.487, 9.349, 14.55], [9.07, 5.611, 17.638], [9.698, 5.34, 13.169], [2.922, 8.318, 13.738], [10.104, 0.483, 17.114], [3.593, 9.364, 19.094], [10.42, 7.829, 20.772], [5.628, 0.96, 15.907], [6.265, 8.883, 13.337], [2.611, 7.656, 17.947], [6.508, 10.124, 16.84], [5.826, 2.81, 15.662], [8.842, 3.712, 17.31], [0.474, 7.073, 15.206], [7.461, 3.47, 18.729], [7.052, 6.219, 19.38], [1.251, 8.669, 17.431], [9.095, 9.279, 16.726], [3.143, 3.439, 19.036], [9.949, 0.183, 18.987], [3.46, 8.464, 20.727], [1.887, 6.814, 14.12], [5.859, 5.099, 16.392]]}, "run_times": ["melt and quench of 2 cells with the learned potential PET-MAD, 64 runs (167 atoms): 2,525 to 5,817 s each on 4 vCPUs (AMD EPYC, Intel Xeon).", "r²SCAN relaxation, 128 runs (167 atoms): 104 to 1,191 s each on 16 vCPUs (AMD EPYC, Intel Xeon).", "HSE06 single point, 4 runs (167 atoms): 773 to 1,158 s each on 16 vCPUs (Intel Xeon)."]}